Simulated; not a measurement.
{"formula": "Ba2MgSbO6", "space_group": "Fm-3m", "property": "band gap", "method": {"name": "HSE06, without phonons or spin–orbit coupling", "program": "dft", "known_error": "In our tests HSE06 and r²SCAN disagreed on which magnets are half-metals, as on Co₂MnSi and Co₂FeSi, and we have no test of one spin's gap against measurement."}, "notes": ["HSE06 exaggerates a metal's splitting of the spins, and can make a half-metal of one that really has no such gap, or no moments.", "The calculation keeps the crystal's symmetry, so it could miss a gap that needs orbitals or charges to order, or atoms to pair.", "The remaining notes are on the crystal's structure and ground state.", "r²SCAN can give a metal moments that are too large, or that the real one lacks, and can choose the wrong order."], "caution": "The crystal's structure or ground state is in some doubt; see the notes after the results.", "values": {"band_gap_eV": 0.0, "gap_of_one_spin_eV": 5.23, "sizes_of_the_largest_moments_within_atomic_spheres_μB": {"O": 0.17}}, "structure": {"cell": {"a": 8.194}, "sites": [["Ba", "8c", 0.25, 0.25, 0.25], ["Mg", "4a", 0, 0, 0], ["Sb", "4b", 0.5, 0.5, 0.5], ["O", "24e", 0.2573, 0, 0]], "relaxed_in": "r²SCAN", "starting_structure": "a calculated one from the Open Quantum Materials Database"}, "ground_state": {"method": "r²SCAN", "program": "dft", "energy_above_hull_meV_per_atom": 42, "band_gap_eV": 0.0, "band_gap_with_spin_orbit_eV": 0.0, "magnetic_order": "ferromagnetic"}, "notes_on_the_results": {"notes": ["It is a half-metal in HSE06: the majority spin has a gap of 5.23 eV, with the Fermi level about 0.5 eV above the gap's lower edge.", "In r²SCAN it is a half-metal too.", "The remaining notes are on the crystal's structure and ground state.", "The crystal's carriers and moments are those of holes in its anions' p bands. A functional without exact exchange spreads such holes too far, and so can a hybrid on the same symmetric structure. A real crystal would probably trap them, on single anions or in bonds between two, and not be a magnetic metal."]}, "run_times": {"this_property": ["HSE06 single point with band energies (10 atoms, 5×5×5 k-mesh, bands at 6 k-points, spin-polarised): 34 s on 16 vCPUs (AMD EPYC)."]}}